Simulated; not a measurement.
{"step": "Al(CH3)2* + CuCl* → Al(CH3)2Cl* + Cu*", "face": "η₂-CuAl(001)", "about": "Part of a network of reactions for the thermal atomic layer deposition of CuAl on itself. The slab was cut from the crystal at rev-vdW-DF2's lattice (a = 12.064, b = 4.085, c = 6.914 Å), and is 11.3 Å thick, with its lowest 70% of atoms held and Al and Cu outermost. That cell is monoclinic, with β = 124.9°. In rev-vdW-DF2 it had the lowest surface energy of 43 endings of 6 low-index faces that aren't polar, each in its smallest cell, at chemical potentials midway between those of the film's equilibria with its two neighbouring solids. In rev-vdW-DF2's tests of this slab with Cl, CO and an adatom, a finer k-mesh than the energies' moved an energy of adsorption by up to 0.02 eV (1.6%), a wider cell (where the site was the same) by 0.01 eV (1.1%), and more held layers by 0.05 eV (3.6%), where the percentages are of those energies' mean size. The film is taken to be this form of the crystal, though it may grow in another, or be amorphous.", "method": "Plane-wave PAW DFT in our DFT code. rev-vdW-DF2 made the structures and vibrations, from starts that learned potentials proposed, and r²SCAN+rVV10, optB88-vdW and RPBE are single points on those structures. optB88-vdW is close kin to rev-vdW-DF2, so their agreement shows little, and RPBE has no dispersion, so it binds large fragments too weakly. A star marks what is adsorbed. Each fragment is alone in its cell on a clean face, where a film that grows is crowded and rough. Energies are electronic, with no zero-point energy unless they say so. The slab is Al60Cu55, with its lowest 80 atoms held, in a cell of 1.23 nm² by 30 Å, with a dipole correction. Its k-mesh is 2×2 shifted for structures and 3×3 shifted for energies, which are extrapolated from a Gaussian smearing of 0.2 eV. Each energy had a search for lower electronic states. rev-vdW-DF2's also tested for a magnet, and the other methods have spin only where it found one. Wavenumbers are with the slab held still, so by the reduced mass the stretch of a bond to one of its atoms is too low, by up to about half where that atom is much the lighter. Reactants and products are each at their lowest found, and apart, from runs that aren't among those timed here. For a metal complex that any cycle doses, a whole silane, H2, O2, O3 and N2O, that is only among the forms in which it lands from the gas. Atoms count as bonded within 1.22 times the sum of their covalent radii plus 0.1 Å, and hollows of different stacking aren't told apart.", "search": "The learned potential PET-MAD began 18 scans and 40 guesses with the bonds half made, and refined the lowest, which it also tried at 24 other places. Another learned potential climbed from 32 copies of the lowest tops. DFT tried 4 of the lowest paths, and a lower one may exist. Moves between sites and conformers are taken to be faster than the step. One calculator jumped between all these structures, which is the likely cause of any warning on its trajectory's energy.", "known_errors": ["Against 15 barriers of small molecules on Ru, Rh, Ir and NiAl, derived from measurements (three are those of functionals that match molecular beams, one of them RPBE), the mean absolute error was 0.41 eV (46% of the mean size) in rev-vdW-DF2, 0.50 (55%) in r²SCAN+rVV10, 0.35 (39%) in optB88-vdW and 0.16 (18%) in RPBE. On average rev-vdW-DF2 put the 7 from the gas 0.56 eV (77%) too low, the 5 splittings on the surface 0.29 eV (31%) too low and the 3 recombinations 0.28 eV (22%) too high. In rev-vdW-DF2, 29 differences between them of over 0.2 eV (0.87 on average) were 58% off, and 86% had the right sign. So rev-vdW-DF2 missed our pass mark (0.2 eV and 25%, with differences under 50% off and 85% right in sign). RPBE met it. Trends between faces are barely tested. No measured case had a halogen, a precursor or a large ligand, or was on Mo or a silicide.", "In all 26 whole reactions that were checked against tabulated enthalpies (of metal halides, carbonyls and RuO₄), all four methods put the way from the gaseous precursor to the film too far uphill, by a mean 1.6 to 1.9 eV a molecule (47% to 57% of the mean size). Their spread doesn't show this error, and how it's shared among the steps is unknown.", "A random 162 steps were searched again on PET-MAD alone, about three times as hard and from another seed. In rev-vdW-DF2 its top was over 0.1 eV lower (about 14% of a typical barrier) in 24, and that much higher in 11. Only 10 of the lower ones were converged saddles that lead to the products, and those were at most 0.5 eV lower.", "As a test of the program alone, VASP made r²SCAN+rVV10 single points on the same structures for 1099 steps of smaller fragments without spin. Its barriers differed from our DFT code's by a mean 0.004 eV (0.6% of their mean size), and by at most 0.03."], "outcome": "The top is a saddle that was converged on DFT's forces, with a negative curvature along its mode. DFT relaxations from its two sides gave the structures before and after it. Those could stop at 0.05 eV/Å, so either may be a shelf and no true minimum.", "top_above_the_reactants_eV": {"rev-vdW-DF2": 0.31, "r²SCAN+rVV10": 0.24, "optB88-vdW": 0.32, "RPBE": 0.28, "range": "0.08 eV, 28% of their mean size (0.08 eV without RPBE)"}, "reaction_energy_eV": {"rev-vdW-DF2": 0.05, "r²SCAN+rVV10": 0.14, "optB88-vdW": -0.01, "RPBE": -0.01, "range": "0.15 eV, of values near zero (0.15 eV without RPBE)", "signs": "too near zero to tell"}, "rates": {"about": "By transition-state theory, at kT/h over the highest in free energy of the top and the two sides, with no tunnelling, diffusion or count of equivalent paths. Where two fragments meet, a constant is per site, and is to be multiplied by both coverages. The adsorbate's atoms vibrate harmonically on a rigid slab, with imaginary modes and those under 50 cm⁻¹ raised to that, which understates the entropy of what is loosely bound.", "°C": [200, 300, 400], "forward": {"rev-vdW-DF2_zero_point_change_to_the_top_eV": -0.01, "rev-vdW-DF2_prefactor_over_the_top_at_300_°C_per_s": "8.6e+12", "log10_rate_constant_per_s": {"rev-vdW-DF2": [9.8, 10.3, 10.7], "r²SCAN+rVV10": [10.4, 10.9, 11.2], "optB88-vdW": [9.6, 10.2, 10.6], "RPBE": [10.0, 10.6, 10.9], "range": [0.8, 0.7, 0.6], "range_without_RPBE": [0.8, 0.7, 0.6]}}, "backward": {"rev-vdW-DF2_zero_point_change_to_the_top_eV": -0.02, "rev-vdW-DF2_prefactor_over_the_top_at_300_°C_per_s": "1.3e+13", "log10_rate_constant_per_s": {"rev-vdW-DF2": [10.6, 11.0, 11.4], "r²SCAN+rVV10": [12.2, 12.4, 12.5], "optB88-vdW": [9.8, 10.4, 10.9], "RPBE": [10.2, 10.8, 11.1], "range": [2.4, 2.0, 1.6], "range_without_RPBE": [2.4, 2.0, 1.6]}}}, "in_rev-vdW-DF2": {"apart": {"Al(CH3)2*": "Al to 3 Al and 2 Cu; C to 1 Al", "CuCl*": "Cu to 3 Al and 2 Cu; Cl to 1 Al", "Al(CH3)2Cl*": "Al to 2 Al and 1 Cu; C to 1 Al; Cl to 1 Al", "Cu*": "Cu to 3 Al and 2 Cu"}, "along_the_path": {"before": {"eV_against_the_top_on_the_structures_mesh": -0.01, "parting_Cu10–Cl11_Å": 2.48, "forming_Al1–Cl11_Å": 3.51, "bonded": "Al to 2 Al and 1 Cu; Cu to 3 Al and 2 Cu; Cl to 1 Al"}, "top": {"eV_against_the_top_on_the_structures_mesh": 0.0, "parting_Cu10–Cl11_Å": 2.57, "forming_Al1–Cl11_Å": 3.17, "bonded": "Al to 1 Cu; Cu to 3 Al and 2 Cu; Cl to 1 Al"}, "after": {"eV_against_the_top_on_the_structures_mesh": -0.18, "parting_Cu10–Cl11_Å": 3.18, "forming_Al1–Cl11_Å": 2.38, "bonded": "Al to 1 Al and 1 Cu; Cu to 3 Al and 2 Cu; Cl to 1 Al"}}, "at_the_top": {"bonds_to_the_slab_Å": {"Al1–Cu(s)": [2.38], "Cu10–Cu(s)": [2.48, 2.63], "Cu10–Al(s)": [2.52, 2.53, 2.67], "Cl11–Al(s)": [2.29]}, "own_bonds_Å": {"Al1–C2": 2.08, "Al1–C6": 1.96, "Al1–Cu10": 2.46, "C2–Cu10": 2.24, "Cu10–Cl11": 2.57}, "bader_charge_e": -0.48, "bader_charges_e": {"Al1": 1.97, "C2": -0.7, "C6": -0.72, "Cu10": -0.32, "Cl11": -0.79}, "work_function_eV": {"clean": 4.09, "with_it": 4.12}, "d_band_centre_of_the_bonded_atoms_when_clean_eV": -3.68, "largest_move_of_a_slab_atom_Å": 0.38, "wavenumbers_cm-1": "32i 44 64 72 75 97 114 121 134 143 182 206 220 244 267 463 510 598 628 641 693 1170 1179 1370 1383 1395 1402 2864 2929 2932 2998 2998 3016", "structure_Å": "Al1 0.00 0.00 2.33; C2 -1.66 -0.99 3.08; H3 -2.32 -0.12 3.21; H4 -2.34 -1.81 2.76; H5 -1.28 -1.31 4.07; C6 0.96 0.90 3.79; H7 0.28 1.19 4.61; H8 1.71 0.21 4.20; H9 1.49 1.80 3.44; Cu10 -0.96 -1.96 1.19; Cl11 1.10 -2.97 2.36; Cu(s) 0.43 -0.08 -0.01; Cu(s) -0.67 -2.04 -1.27; Al(s) -2.04 -0.19 -0.27; Al(s) 1.47 -2.42 0.16; Al(s) -1.92 -4.04 0.16"}}, "run_times": ["a search for a fragment's poses with the learned potential PET-MAD (124 atoms): 953 s on 16 vCPUs (AMD EPYC).", "a search for a step's saddles with the learned potential PET-MAD (126 atoms): 3,511 s on 16 vCPUs (Intel Xeon).", "rev-vdW-DF2 search for a saddle and its ends in our DFT code, with the learned potential PET-MAD choosing the steps, 2 runs (126 atoms): 594 to 1,124 s each on 16 vCPUs (AMD EPYC).", "rev-vdW-DF2 relaxation of a slab in our DFT code (115 atoms): 109 s on 16 vCPUs (Intel Xeon).", "rev-vdW-DF2 single point on a slab in our DFT code, with a search for lower electronic states, 3 runs (115 to 126 atoms): 36 to 521 s each on 16 vCPUs (AMD EPYC).", "r²SCAN+rVV10 single point on a slab in our DFT code, with a search for lower electronic states, 2 runs (115 to 126 atoms): 228 to 287 s each on 16 vCPUs (AMD EPYC).", "optB88-vdW single point on a slab in our DFT code, with a search for lower electronic states, 2 runs (115 to 126 atoms): 135 to 137 s each on 16 vCPUs (Intel Xeon).", "RPBE single point on a slab in our DFT code, with a search for lower electronic states, 2 runs (115 to 126 atoms): 59 to 85 s each on 16 vCPUs (AMD EPYC).", "searches for saddles and their ends with a learned potential, and not DFT (126 atoms): 14 s on one shared H100.", "rev-vdW-DF2 force constants of an adsorbate by finite differences in our DFT code, 2 runs (126 atoms): 1,200 to 1,771 s each on 16 vCPUs (Intel Xeon)."]}